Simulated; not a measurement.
{"material": "amorphous Nb₀.₅Si₀.₅O₁.₉₃N₀.₂₁ on GaN", "family": "amorphous insulators on GaN and silicon carbide", "design": {"channel": "GaN", "host": "Si", "guest": "Nb", "share": 0.5, "nitrogen": 0.1}, "what": "one periodic stack of amorphous Nb₀.₅Si₀.₅O₁.₉₃N₀.₂₁ and GaN(0001), with two interfaces", "formula": "Ga120Nb18H18N128O78Si18", "method": "Quenched from the melt with the learned potential PET-MAD, and partly relaxed in r²SCAN with the channel's inner planes held. The barriers use this stack's line-up, HSE06 edges for the channel, and dielectric-dependent PBE0 edges for the vibrating glass. The channel is two mirrored halves, whose backs are capped with hydrogen and face each other across a gap.", "check_against_measurements": {"summary": "Barriers for holes were compared with 18 photoemission values from three groups, mostly of simple oxides on GaN. A change of insulator within one group's values was 0.63 eV off, against 1.03 eV for predicting no change, but among the metal oxides alone it was hardly better than predicting no change. Barriers for electrons failed the same check (1.6 eV off, no better than no change), and oxynitrides, the interface's own dipole and the other properties are unchecked.", "properties": {"barrier for holes": {"bar": "missed, with an error in a change of 0.63 eV, where 0.5 was allowed and predicting no change gives 1.03", "least_change_taken_as_resolved": "0.65 eV"}}, "failed": {"barrier for electrons": "an error in a change of 1.63 eV, against a bar of 0.50 and 1.60 for predicting no change"}}, "known_limit": "Against 12 measured cases on GaN and SiC, ten of this method's conduction edges were within about 0.8 eV, as often high as low. MgO's was about 3 eV too low, and that of an oxide of Al and Ti 1.5 eV too high. So a change in the barrier for electrons between insulators was no better than predicting none.", "caveats": ["By our own rule, a cell is partly crystallised if its cations' strongest Bragg peak is over half a perfect crystal's. Glassy ones have 0.15 to 0.4 of it, and some lie between.", "The hybrid's gaps of these glasses can miss those of real films by about 2 eV either way. Silica's is 9.9 eV against a measured 8.9 (Afanas'ev and Stesmans, 2000), and MgO's barriers on GaN are 2.3 eV for holes and 0.1 for electrons, against a measured 1.2 and 2.8 (Supardan and colleagues, 2019)."], "against_photoemission": "This very pair wasn't compared. In the check's SiO₂ on GaN, the barrier for holes is within 0.1 eV of the median of 2 series of measurements (whose values span 1.2 eV). Nitrogen moves the valence edge, and this design may miss by another amount.", "quench_ps": 13.8, "partly_crystallised": false, "strongest_bragg_peak_of_the_cations": 0.172, "barriers_ev": {"electrons": 0.859, "holes": 1.512}, "r2scan_gap_at_one_k_point_ev": 0.677, "largest_force_left_ev_angstrom": 0.048, "structure_from_learned_potential": {"lattice_angstrom": [[9.567, 5.524, 0.0], [-9.567, 5.524, 0.0], [0.0, 0.0, 48.477]], "sites_fractional": [["Ga", 0.9964, 0.5007, 0.5764], ["Ga", 0.1703, 0.8369, 0.579], ["Ga", 0.9949, 0.0003, 0.5769], ["Ga", 0.1656, 0.3339, 0.5757], ["Ga", 0.3346, 0.6693, 0.5784], ["Ga", 0.3348, 0.1684, 0.5775], ["Ga", 0.5007, 0.5028, 0.5784], ["Ga", 0.6648, 0.8334, 0.5789], ["Ga", 0.505, 0.0064, 0.581], ["Ga", 0.6675, 0.3338, 0.5801], ["Ga", 0.8261, 0.6671, 0.5807], ["Ga", 0.8308, 0.1665, 0.578], ["N", 0.1666, 0.6691, 0.5657], ["N", 0.3362, 0.0025, 0.5662], ["N", 0.1666, 0.1673, 0.5648], ["N", 0.332, 0.5014, 0.5652], ["N", 0.4977, 0.8366, 0.5665], ["N", 0.5007, 0.3348, 0.5662], ["N", 0.6654, 0.6682, 0.564], ["N", 0.83, 0.9998, 0.5649], ["N", 0.6659, 0.1686, 0.5645], ["N", 0.8314, 0.5034, 0.5662], ["N", 0.9999, 0.8332, 0.5673], ["N", 0.9991, 0.3339, 0.5648], ["Ga", 0.1672, 0.6674, 0.5252], ["Ga", 0.3348, 0.0003, 0.5256], ["Ga", 0.1669, 0.1665, 0.5246], ["Ga", 0.3342, 0.5009, 0.5249], ["Ga", 0.5003, 0.8347, 0.5259], ["Ga", 0.501, 0.334, 0.5256], ["Ga", 0.6669, 0.6672, 0.525], ["Ga", 0.832, 0.9997, 0.525], ["Ga", 0.666, 0.1667, 0.5253], ["Ga", 0.8318, 0.5004, 0.5257], ["Ga", 0.9994, 0.8322, 0.5259], ["Ga", 0.999, 0.3327, 0.5246], ["N", 0.0, 0.5, 0.512], ["N", 0.1667, 0.8333, 0.512], ["N", 0.0, 0.0, 0.512], ["N", 0.1667, 0.3333, 0.512], ["N", 0.3333, 0.6667, 0.512], ["N", 0.3333, 0.1667, 0.512], ["N", 0.5, 0.5, 0.512], ["N", 0.6667, 0.8333, 0.512], ["N", 0.5, 0.0, 0.512], ["N", 0.6667, 0.3333, 0.512], ["N", 0.8333, 0.6667, 0.512], ["N", 0.8333, 0.1667, 0.512], ["Ga", 0.0, 0.5, 0.4716], ["Ga", 0.1667, 0.8333, 0.4716], ["Ga", 0.0, 0.0, 0.4716], ["Ga", 0.1667, 0.3333, 0.4716], ["Ga", 0.3333, 0.6667, 0.4716], ["Ga", 0.3333, 0.1667, 0.4716], ["Ga", 0.5, 0.5, 0.4716], ["Ga", 0.6667, 0.8333, 0.4716], ["Ga", 0.5, 0.0, 0.4716], ["Ga", 0.6667, 0.3333, 0.4716], ["Ga", 0.8333, 0.6667, 0.4716], ["Ga", 0.8333, 0.1667, 0.4716], ["N", 0.1667, 0.6667, 0.4584], ["N", 0.3333, 1.0, 0.4584], ["N", 0.1667, 0.1667, 0.4584], ["N", 0.3333, 0.5, 0.4584], ["N", 0.5, 0.8333, 0.4584], ["N", 0.5, 0.3333, 0.4584], ["N", 0.6667, 0.6667, 0.4584], ["N", 0.8333, 1.0, 0.4584], ["N", 0.6667, 0.1667, 0.4584], ["N", 0.8333, 0.5, 0.4584], ["N", 0.0, 0.8333, 0.4584], ["N", 1.0, 0.3333, 0.4584], ["Ga", 0.1667, 0.6667, 0.4181], ["Ga", 0.3333, 1.0, 0.4181], ["Ga", 0.1667, 0.1667, 0.4181], ["Ga", 0.3333, 0.5, 0.4181], ["Ga", 0.5, 0.8333, 0.4181], ["Ga", 0.5, 0.3333, 0.4181], ["Ga", 0.6667, 0.6667, 0.4181], ["Ga", 0.8333, 1.0, 0.4181], ["Ga", 0.6667, 0.1667, 0.4181], ["Ga", 0.8333, 0.5, 0.4181], ["Ga", 0.0, 0.8333, 0.4181], ["Ga", 1.0, 0.3333, 0.4181], ["N", 0.0, 0.5, 0.4048], ["N", 0.1667, 0.8333, 0.4048], ["N", 0.0, 0.0, 0.4048], ["N", 0.1667, 0.3333, 0.4048], ["N", 0.3333, 0.6667, 0.4048], ["N", 0.3333, 0.1667, 0.4048], ["N", 0.5, 0.5, 0.4048], ["N", 0.6667, 0.8333, 0.4048], ["N", 0.5, 0.0, 0.4048], ["N", 0.6667, 0.3333, 0.4048], ["N", 0.8333, 0.6667, 0.4048], ["N", 0.8333, 0.1667, 0.4048], ["Ga", 0.0, 0.5, 0.3645], ["Ga", 0.1667, 0.8333, 0.3645], ["Ga", 0.0, 0.0, 0.3645], ["Ga", 0.1667, 0.3333, 0.3645], ["Ga", 0.3333, 0.6667, 0.3645], ["Ga", 0.3333, 0.1667, 0.3645], ["Ga", 0.5, 0.5, 0.3645], ["Ga", 0.6667, 0.8333, 0.3645], ["Ga", 0.5, 0.0, 0.3645], ["Ga", 0.6667, 0.3333, 0.3645], ["Ga", 0.8333, 0.6667, 0.3645], ["Ga", 0.8333, 0.1667, 0.3645], ["N", 0.1667, 0.6667, 0.3513], ["N", 0.3333, 1.0, 0.3513], ["N", 0.1667, 0.1667, 0.3513], ["N", 0.3333, 0.5, 0.3513], ["N", 0.5, 0.8333, 0.3513], ["N", 0.5, 0.3333, 0.3513], ["N", 0.6667, 0.6667, 0.3513], ["N", 0.8333, 1.0, 0.3513], ["N", 0.6667, 0.1667, 0.3513], ["N", 0.8333, 0.5, 0.3513], ["N", 0.0, 0.8333, 0.3513], ["N", 1.0, 0.3333, 0.3513], ["H", 0.3333, 1.0, 0.3302], ["H", 0.1667, 0.1667, 0.3302], ["H", 0.3333, 0.5, 0.3302], ["H", 0.5, 0.8333, 0.3302], ["H", 0.6667, 0.6667, 0.3302], ["H", 0.6667, 0.1667, 0.3302], ["H", 0.8333, 0.5, 0.3302], ["H", 0.0, 0.8333, 0.3302], ["H", 1.0, 0.3333, 0.3302], ["Ga", 0.0029, 0.5078, 0.0027], ["Ga", 0.1723, 0.8379, 0.0013], ["Ga", 0.0026, 0.0053, 0.9995], ["Ga", 0.173, 0.337, 0.9964], ["Ga", 0.3457, 0.6737, 0.9955], ["Ga", 0.3385, 0.1697, 0.9993], ["Ga", 0.5, 0.5003, 0.0005], ["Ga", 0.6684, 0.8365, 0.0031], ["Ga", 0.5075, 0.0005, 0.0005], ["Ga", 0.6724, 0.3335, 0.0005], ["Ga", 0.8365, 0.6749, 0.0027], ["Ga", 0.8316, 0.1678, 0.002], ["N", 0.1734, 0.6693, 0.0122], ["N", 0.3398, 0.0039, 0.0125], ["N", 0.1687, 0.1699, 0.0123], ["N", 0.3325, 0.5021, 0.0123], ["N", 0.5029, 0.8341, 0.015], ["N", 0.507, 0.3354, 0.0133], ["N", 0.6673, 0.6672, 0.0135], ["N", 0.8366, 0.0026, 0.0143], ["N", 0.6689, 0.1686, 0.0149], ["N", 0.8366, 0.5073, 0.0134], ["N", 0.004, 0.8399, 0.014], ["N", 0.005, 0.3398, 0.0116], ["Ga", 0.1694, 0.6675, 0.0531], ["Ga", 0.335, 0.0014, 0.0532], ["Ga", 0.167, 0.1675, 0.0528], ["Ga", 0.3324, 0.5007, 0.0525], ["Ga", 0.4993, 0.8327, 0.0541], ["Ga", 0.5008, 0.3334, 0.0534], ["Ga", 0.6658, 0.6661, 0.0541], ["Ga", 0.8341, 0.0001, 0.0541], ["Ga", 0.6664, 0.1663, 0.0543], ["Ga", 0.8331, 0.5003, 0.0542], ["Ga", 0.001, 0.8351, 0.054], ["Ga", 0.002, 0.334, 0.0532], ["N", 0.0, 0.5, 0.0668], ["N", 0.1667, 0.8333, 0.0668], ["N", 0.0, 0.0, 0.0668], ["N", 0.1667, 0.3333, 0.0668], ["N", 0.3333, 0.6667, 0.0668], ["N", 0.3333, 0.1667, 0.0668], ["N", 0.5, 0.5, 0.0668], ["N", 0.6667, 0.8333, 0.0668], ["N", 0.5, 0.0, 0.0668], ["N", 0.6667, 0.3333, 0.0668], ["N", 0.8333, 0.6667, 0.0668], ["N", 0.8333, 0.1667, 0.0668], ["Ga", 0.0, 0.5, 0.1071], ["Ga", 0.1667, 0.8333, 0.1071], ["Ga", 0.0, 0.0, 0.1071], ["Ga", 0.1667, 0.3333, 0.1071], ["Ga", 0.3333, 0.6667, 0.1071], ["Ga", 0.3333, 0.1667, 0.1071], ["Ga", 0.5, 0.5, 0.1071], ["Ga", 0.6667, 0.8333, 0.1071], ["Ga", 0.5, 0.0, 0.1071], ["Ga", 0.6667, 0.3333, 0.1071], ["Ga", 0.8333, 0.6667, 0.1071], ["Ga", 0.8333, 0.1667, 0.1071], ["N", 0.1667, 0.6667, 0.1204], ["N", 0.3333, 1.0, 0.1204], ["N", 0.1667, 0.1667, 0.1204], ["N", 0.3333, 0.5, 0.1204], ["N", 0.5, 0.8333, 0.1204], ["N", 0.5, 0.3333, 0.1204], ["N", 0.6667, 0.6667, 0.1204], ["N", 0.8333, 1.0, 0.1204], ["N", 0.6667, 0.1667, 0.1204], ["N", 0.8333, 0.5, 0.1204], ["N", 0.0, 0.8333, 0.1204], ["N", 1.0, 0.3333, 0.1204], ["Ga", 0.1667, 0.6667, 0.1607], ["Ga", 0.3333, 1.0, 0.1607], ["Ga", 0.1667, 0.1667, 0.1607], ["Ga", 0.3333, 0.5, 0.1607], ["Ga", 0.5, 0.8333, 0.1607], ["Ga", 0.5, 0.3333, 0.1607], ["Ga", 0.6667, 0.6667, 0.1607], ["Ga", 0.8333, 1.0, 0.1607], ["Ga", 0.6667, 0.1667, 0.1607], ["Ga", 0.8333, 0.5, 0.1607], ["Ga", 0.0, 0.8333, 0.1607], ["Ga", 1.0, 0.3333, 0.1607], ["N", 0.0, 0.5, 0.1739], ["N", 0.1667, 0.8333, 0.1739], ["N", 0.0, 0.0, 0.1739], ["N", 0.1667, 0.3333, 0.1739], ["N", 0.3333, 0.6667, 0.1739], ["N", 0.3333, 0.1667, 0.1739], ["N", 0.5, 0.5, 0.1739], ["N", 0.6667, 0.8333, 0.1739], ["N", 0.5, 0.0, 0.1739], ["N", 0.6667, 0.3333, 0.1739], ["N", 0.8333, 0.6667, 0.1739], ["N", 0.8333, 0.1667, 0.1739], ["Ga", 0.0, 0.5, 0.2143], ["Ga", 0.1667, 0.8333, 0.2143], ["Ga", 0.0, 0.0, 0.2143], ["Ga", 0.1667, 0.3333, 0.2143], ["Ga", 0.3333, 0.6667, 0.2143], ["Ga", 0.3333, 0.1667, 0.2143], ["Ga", 0.5, 0.5, 0.2143], ["Ga", 0.6667, 0.8333, 0.2143], ["Ga", 0.5, 0.0, 0.2143], ["Ga", 0.6667, 0.3333, 0.2143], ["Ga", 0.8333, 0.6667, 0.2143], ["Ga", 0.8333, 0.1667, 0.2143], ["N", 0.1667, 0.6667, 0.2275], ["N", 0.3333, 1.0, 0.2275], ["N", 0.1667, 0.1667, 0.2275], ["N", 0.3333, 0.5, 0.2275], ["N", 0.5, 0.8333, 0.2275], ["N", 0.5, 0.3333, 0.2275], ["N", 0.6667, 0.6667, 0.2275], ["N", 0.8333, 1.0, 0.2275], ["N", 0.6667, 0.1667, 0.2275], ["N", 0.8333, 0.5, 0.2275], ["N", 0.0, 0.8333, 0.2275], ["N", 1.0, 0.3333, 0.2275], ["H", 0.3333, 1.0, 0.2485], ["H", 0.1667, 0.1667, 0.2485], ["H", 0.3333, 0.5, 0.2485], ["H", 0.5, 0.8333, 0.2485], ["H", 0.6667, 0.6667, 0.2485], ["H", 0.6667, 0.1667, 0.2485], ["H", 0.8333, 0.5, 0.2485], ["H", 0.0, 0.8333, 0.2485], ["H", 1.0, 0.3333, 0.2485], ["O", 0.5346, 0.0384, 0.6186], ["O", 0.739, 0.0998, 0.7438], ["O", 0.1705, 0.7685, 0.6763], ["Nb", 0.7541, 0.4469, 0.7126], ["O", 0.6786, 0.8239, 0.8641], ["N", 0.5727, 0.2471, 0.8717], ["O", 0.6417, 0.4712, 0.6867], ["Nb", 0.5773, 0.4059, 0.895], ["O", 0.6789, 0.3141, 0.6171], ["Si", 0.4715, 0.7166, 0.7433], ["O", 0.6227, 0.6635, 0.6604], ["N", 0.1874, 0.3204, 0.9549], ["Nb", 0.7663, 0.9822, 0.7647], ["Nb", 0.7465, 0.1555, 0.698], ["N", 0.3932, 0.7138, 0.9588], ["O", 0.2097, 0.8545, 0.6173], ["O", 0.594, 0.798, 0.7653], ["Nb", 0.9974, 0.2315, 0.9385], ["O", 0.1286, 0.6024, 0.7205], ["Si", 0.0756, 0.0519, 0.7822], ["N", 0.0193, 0.3788, 0.7662], ["O", 0.824, 0.9066, 0.7357], ["O", 0.4346, 0.3736, 0.8638], ["Nb", 0.6068, 0.2338, 0.7812], ["O", 0.2215, 0.1468, 0.7657], ["Si", 0.1018, 0.945, 0.8368], ["O", 0.3441, 0.1959, 0.9622], ["N", 0.6076, 0.9115, 0.9172], ["O", 0.1196, 0.9886, 0.6562], ["O", 0.5631, 0.9986, 0.9652], ["O", 0.774, 0.2587, 0.8049], ["Si", 0.9661, 0.4998, 0.8547], ["O", 0.1206, 0.5164, 0.6702], ["Nb", 0.613, 0.8976, 0.8357], ["O", 0.8609, 0.3368, 0.711], ["O", 0.9702, 0.9902, 0.9606], ["O", 0.0146, 0.7658, 0.9172], ["O", 0.4036, 0.8164, 0.7383], ["O", 0.5539, 0.0041, 0.7006], ["O", 0.9152, 0.5124, 0.8239], ["O", 0.5365, 0.6822, 0.7157], ["O", 0.5046, 0.0392, 0.7731], ["O", 0.9567, 0.5598, 0.9554], ["O", 0.7289, 0.4248, 0.9187], ["O", 0.2635, 0.4219, 0.8202], ["Si", 0.0067, 0.7241, 0.9488], ["Si", 0.0775, 0.6111, 0.6896], ["Nb", 0.4233, 0.2208, 0.8471], ["O", 0.3401, 0.5661, 0.7532], ["O", 0.4432, 0.7357, 0.828], ["O", 0.7311, 0.9546, 0.8064], ["Si", 0.5379, 0.8583, 0.9497], ["O", 0.4206, 0.3525, 0.9179], ["Nb", 0.6727, 0.6559, 0.6967], ["O", 0.7368, 0.322, 0.9663], ["O", 0.8151, 0.834, 0.9159], ["O", 0.7507, 0.5962, 0.7293], ["O", 0.7625, 0.3887, 0.7614], ["O", 0.0995, 0.8213, 0.8176], ["O", 0.0009, 0.0442, 0.6144], ["O", 0.6841, 0.5892, 0.884], ["Nb", 0.9329, 0.4634, 0.7867], ["Si", 0.8324, 0.8526, 0.9494], ["O", 0.3044, 0.6403, 0.6175], ["O", 0.7266, 0.0708, 0.8636], ["Si", 0.3562, 0.3371, 0.9496], ["O", 0.1448, 0.8279, 0.9643], ["O", 0.1643, 0.3346, 0.617], ["O", 0.3048, 0.1639, 0.6165], ["O", 0.7893, 0.6654, 0.6175], ["Nb", 0.1555, 0.4927, 0.633], ["O", 0.1484, 0.5848, 0.7981], ["Si", 0.0831, 0.7964, 0.7843], ["O", 0.1314, 0.3229, 0.7165], ["Si", 0.1793, 0.222, 0.7021], ["O", 0.6528, 0.8069, 0.6157], ["N", 0.353, 0.036, 0.7299], ["O", 0.6017, 0.242, 0.709], ["O", 0.508, 0.525, 0.6155], ["N", 0.5501, 0.2622, 0.8168], ["O", 0.8581, 0.7224, 0.9615], ["Nb", 0.6889, 0.2112, 0.8435], ["O", 0.3262, 0.2553, 0.7163], ["O", 0.7192, 0.1897, 0.6613], ["O", 0.4866, 0.2751, 0.7596], ["O", 0.0701, 0.0591, 0.7092], ["O", 0.3934, 0.0675, 0.6723], ["Si", 0.3413, 0.1763, 0.7433], ["O", 0.238, 0.8513, 0.7722], ["Nb", 0.2385, 0.922, 0.6527], ["Si", 0.4668, 0.0866, 0.7023], ["O", 0.541, 0.024, 0.8326], ["O", 0.6871, 0.8363, 0.963], ["O", 0.1889, 0.2535, 0.6695], ["O", 0.9329, 0.5961, 0.8744], ["O", 0.8704, 0.1613, 0.9654], ["O", 0.9607, 0.094, 0.7745], ["O", 0.9324, 0.357, 0.9274], ["Si", 0.9024, 0.9629, 0.7065], ["O", 0.257, 0.0436, 0.8507], ["O", 0.8501, 0.0629, 0.6923], ["O", 0.4798, 0.4776, 0.9635], ["O", 0.0155, 0.4945, 0.615], ["N", 0.9762, 0.8692, 0.8612], ["Si", 0.8311, 0.4091, 0.941], ["O", 0.9751, 0.6414, 0.7731], ["O", 0.8179, 0.1725, 0.6151], ["O", 0.1288, 0.5427, 0.8559], ["O", 0.8616, 0.3357, 0.8618], ["O", 0.9164, 0.5693, 0.6899], ["O", 0.0953, 0.0577, 0.8155], ["Nb", 0.1506, 0.4652, 0.7402], ["Si", 0.6462, 0.6651, 0.6267], ["Nb", 0.7492, 0.9606, 0.894], ["O", 0.9341, 0.1128, 0.9079], ["Nb", 0.89, 0.733, 0.8866], ["O", 0.0219, 0.8924, 0.7725], ["Si", 0.6838, 0.1772, 0.6277], ["Nb", 0.2551, 0.5719, 0.8256], ["O", 0.8508, 0.8183, 0.6899], ["Si", 0.3736, 0.9292, 0.7532], ["Nb", 0.1557, 0.1574, 0.634]]}, "structure_after_r2scan": {"lattice_angstrom": [[9.567, 5.524, 0.0], [-9.567, 5.524, 0.0], [0.0, 0.0, 48.477]], "sites_fractional": [["Ga", 0.996, 0.4982, 0.5764], ["Ga", 0.1696, 0.8342, 0.5791], ["Ga", 0.994, 0.9978, 0.5767], ["Ga", 0.165, 0.3312, 0.576], ["Ga", 0.3331, 0.6658, 0.5789], ["Ga", 0.3337, 0.1659, 0.5778], ["Ga", 0.5005, 0.5001, 0.5784], ["Ga", 0.6638, 0.8298, 0.5796], ["Ga", 0.5046, 0.0034, 0.5807], ["Ga", 0.6667, 0.3305, 0.5806], ["Ga", 0.8261, 0.6646, 0.5807], ["Ga", 0.8306, 0.1644, 0.5781], ["N", 0.1662, 0.6668, 0.5657], ["N", 0.3354, 0.0002, 0.5663], ["N", 0.1658, 0.1651, 0.5647], ["N", 0.3317, 0.4991, 0.5654], ["N", 0.497, 0.833, 0.5667], ["N", 0.5002, 0.3319, 0.5663], ["N", 0.6653, 0.6661, 0.5641], ["N", 0.8283, 0.9968, 0.565], ["N", 0.6658, 0.1665, 0.5644], ["N", 0.8305, 0.5004, 0.5663], ["N", 0.9996, 0.8311, 0.5672], ["N", 0.999, 0.3318, 0.5647], ["Ga", 0.1672, 0.6671, 0.5252], ["Ga", 0.3347, 0.0001, 0.5256], ["Ga", 0.1669, 0.1665, 0.5246], ["Ga", 0.3341, 0.5006, 0.5251], ["Ga", 0.5002, 0.834, 0.526], ["Ga", 0.501, 0.3335, 0.5257], ["Ga", 0.6669, 0.6671, 0.5251], ["Ga", 0.8315, 0.9992, 0.5251], ["Ga", 0.6661, 0.1667, 0.5252], ["Ga", 0.8316, 0.5, 0.5257], ["Ga", 0.9994, 0.8319, 0.5259], ["Ga", 0.9991, 0.3325, 0.5247], ["N", 0.0, 0.5, 0.512], ["N", 0.1667, 0.8333, 0.512], ["N", 0.0, 0.0, 0.512], ["N", 0.1667, 0.3333, 0.512], ["N", 0.3333, 0.6667, 0.512], ["N", 0.3333, 0.1667, 0.512], ["N", 0.5, 0.5, 0.512], ["N", 0.6667, 0.8333, 0.512], ["N", 0.5, 0.0, 0.512], ["N", 0.6667, 0.3333, 0.512], ["N", 0.8333, 0.6667, 0.512], ["N", 0.8333, 0.1667, 0.512], ["Ga", 0.0, 0.5, 0.4716], ["Ga", 0.1667, 0.8333, 0.4716], ["Ga", 0.0, 0.0, 0.4716], ["Ga", 0.1667, 0.3333, 0.4716], ["Ga", 0.3333, 0.6667, 0.4716], ["Ga", 0.3333, 0.1667, 0.4716], ["Ga", 0.5, 0.5, 0.4716], ["Ga", 0.6667, 0.8333, 0.4716], ["Ga", 0.5, 0.0, 0.4716], ["Ga", 0.6667, 0.3333, 0.4716], ["Ga", 0.8333, 0.6667, 0.4716], ["Ga", 0.8333, 0.1667, 0.4716], ["N", 0.1667, 0.6667, 0.4584], ["N", 0.3333, 1.0, 0.4584], ["N", 0.1667, 0.1667, 0.4584], ["N", 0.3333, 0.5, 0.4584], ["N", 0.5, 0.8333, 0.4584], ["N", 0.5, 0.3333, 0.4584], ["N", 0.6667, 0.6667, 0.4584], ["N", 0.8333, 1.0, 0.4584], ["N", 0.6667, 0.1667, 0.4584], ["N", 0.8333, 0.5, 0.4584], ["N", 0.0, 0.8333, 0.4584], ["N", 1.0, 0.3333, 0.4584], ["Ga", 0.1667, 0.6667, 0.4181], ["Ga", 0.3333, 1.0, 0.4181], ["Ga", 0.1667, 0.1667, 0.4181], ["Ga", 0.3333, 0.5, 0.4181], ["Ga", 0.5, 0.8333, 0.4181], ["Ga", 0.5, 0.3333, 0.4181], ["Ga", 0.6667, 0.6667, 0.4181], ["Ga", 0.8333, 1.0, 0.4181], ["Ga", 0.6667, 0.1667, 0.4181], ["Ga", 0.8333, 0.5, 0.4181], ["Ga", 0.0, 0.8333, 0.4181], ["Ga", 1.0, 0.3333, 0.4181], ["N", 0.0, 0.5, 0.4048], ["N", 0.1667, 0.8333, 0.4048], ["N", 0.0, 0.0, 0.4048], ["N", 0.1667, 0.3333, 0.4048], ["N", 0.3333, 0.6667, 0.4048], ["N", 0.3333, 0.1667, 0.4048], ["N", 0.5, 0.5, 0.4048], ["N", 0.6667, 0.8333, 0.4048], ["N", 0.5, 0.0, 0.4048], ["N", 0.6667, 0.3333, 0.4048], ["N", 0.8333, 0.6667, 0.4048], ["N", 0.8333, 0.1667, 0.4048], ["Ga", 0.0, 0.5, 0.3645], ["Ga", 0.1667, 0.8333, 0.3645], ["Ga", 0.0, 0.0, 0.3645], ["Ga", 0.1667, 0.3333, 0.3645], ["Ga", 0.3333, 0.6667, 0.3645], ["Ga", 0.3333, 0.1667, 0.3645], ["Ga", 0.5, 0.5, 0.3645], ["Ga", 0.6667, 0.8333, 0.3645], ["Ga", 0.5, 0.0, 0.3645], ["Ga", 0.6667, 0.3333, 0.3645], ["Ga", 0.8333, 0.6667, 0.3645], ["Ga", 0.8333, 0.1667, 0.3645], ["N", 0.1667, 0.6667, 0.3513], ["N", 0.3333, 1.0, 0.3513], ["N", 0.1667, 0.1667, 0.3513], ["N", 0.3333, 0.5, 0.3513], ["N", 0.5, 0.8333, 0.3513], ["N", 0.5, 0.3333, 0.3513], ["N", 0.6667, 0.6667, 0.3513], ["N", 0.8333, 1.0, 0.3513], ["N", 0.6667, 0.1667, 0.3513], ["N", 0.8333, 0.5, 0.3513], ["N", 0.0, 0.8333, 0.3513], ["N", 1.0, 0.3333, 0.3513], ["H", 0.3333, 1.0, 0.3302], ["H", 0.1667, 0.1667, 0.3302], ["H", 0.3333, 0.5, 0.3302], ["H", 0.5, 0.8333, 0.3302], ["H", 0.6667, 0.6667, 0.3302], ["H", 0.6667, 0.1667, 0.3302], ["H", 0.8333, 0.5, 0.3302], ["H", 0.0, 0.8333, 0.3302], ["H", 1.0, 0.3333, 0.3302], ["Ga", 0.0016, 0.5057, 0.0029], ["Ga", 0.1698, 0.8355, 0.0009], ["Ga", 0.0002, 0.0034, 0.999], ["Ga", 0.1712, 0.3356, 0.9961], ["Ga", 0.3438, 0.6726, 0.9947], ["Ga", 0.336, 0.1676, 0.9993], ["Ga", 0.4971, 0.4981, 0.0001], ["Ga", 0.6658, 0.8347, 0.0025], ["Ga", 0.5059, 0.9986, 0.9999], ["Ga", 0.67, 0.3315, 0.0003], ["Ga", 0.8344, 0.673, 0.0025], ["Ga", 0.8298, 0.1656, 0.0023], ["N", 0.1715, 0.6679, 0.0122], ["N", 0.3378, 0.0016, 0.0122], ["N", 0.1663, 0.1679, 0.0122], ["N", 0.3307, 0.5006, 0.0122], ["N", 0.5018, 0.8331, 0.0149], ["N", 0.5049, 0.3335, 0.0133], ["N", 0.6652, 0.6654, 0.0132], ["N", 0.8349, 0.0004, 0.0142], ["N", 0.6672, 0.1671, 0.0148], ["N", 0.835, 0.5057, 0.0133], ["N", 0.0018, 0.8384, 0.0138], ["N", 0.0035, 0.3376, 0.0117], ["Ga", 0.1694, 0.6675, 0.053], ["Ga", 0.3349, 0.001, 0.053], ["Ga", 0.1664, 0.1672, 0.0527], ["Ga", 0.332, 0.5006, 0.0523], ["Ga", 0.4993, 0.8327, 0.0539], ["Ga", 0.5005, 0.3332, 0.0533], ["Ga", 0.6654, 0.6659, 0.0538], ["Ga", 0.8338, 0.9996, 0.054], ["Ga", 0.6659, 0.1659, 0.0541], ["Ga", 0.8328, 0.5002, 0.0541], ["Ga", 0.0008, 0.8351, 0.0538], ["Ga", 0.002, 0.3339, 0.0532], ["N", 0.0, 0.5, 0.0668], ["N", 0.1667, 0.8333, 0.0668], ["N", 0.0, 0.0, 0.0668], ["N", 0.1667, 0.3333, 0.0668], ["N", 0.3333, 0.6667, 0.0668], ["N", 0.3333, 0.1667, 0.0668], ["N", 0.5, 0.5, 0.0668], ["N", 0.6667, 0.8333, 0.0668], ["N", 0.5, 0.0, 0.0668], ["N", 0.6667, 0.3333, 0.0668], ["N", 0.8333, 0.6667, 0.0668], ["N", 0.8333, 0.1667, 0.0668], ["Ga", 0.0, 0.5, 0.1071], ["Ga", 0.1667, 0.8333, 0.1071], ["Ga", 0.0, 0.0, 0.1071], ["Ga", 0.1667, 0.3333, 0.1071], ["Ga", 0.3333, 0.6667, 0.1071], ["Ga", 0.3333, 0.1667, 0.1071], ["Ga", 0.5, 0.5, 0.1071], ["Ga", 0.6667, 0.8333, 0.1071], ["Ga", 0.5, 0.0, 0.1071], ["Ga", 0.6667, 0.3333, 0.1071], ["Ga", 0.8333, 0.6667, 0.1071], ["Ga", 0.8333, 0.1667, 0.1071], ["N", 0.1667, 0.6667, 0.1204], ["N", 0.3333, 1.0, 0.1204], ["N", 0.1667, 0.1667, 0.1204], ["N", 0.3333, 0.5, 0.1204], ["N", 0.5, 0.8333, 0.1204], ["N", 0.5, 0.3333, 0.1204], ["N", 0.6667, 0.6667, 0.1204], ["N", 0.8333, 1.0, 0.1204], ["N", 0.6667, 0.1667, 0.1204], ["N", 0.8333, 0.5, 0.1204], ["N", 0.0, 0.8333, 0.1204], ["N", 1.0, 0.3333, 0.1204], ["Ga", 0.1667, 0.6667, 0.1607], ["Ga", 0.3333, 1.0, 0.1607], ["Ga", 0.1667, 0.1667, 0.1607], ["Ga", 0.3333, 0.5, 0.1607], ["Ga", 0.5, 0.8333, 0.1607], ["Ga", 0.5, 0.3333, 0.1607], ["Ga", 0.6667, 0.6667, 0.1607], ["Ga", 0.8333, 1.0, 0.1607], ["Ga", 0.6667, 0.1667, 0.1607], ["Ga", 0.8333, 0.5, 0.1607], ["Ga", 0.0, 0.8333, 0.1607], ["Ga", 1.0, 0.3333, 0.1607], ["N", 0.0, 0.5, 0.1739], ["N", 0.1667, 0.8333, 0.1739], ["N", 0.0, 0.0, 0.1739], ["N", 0.1667, 0.3333, 0.1739], ["N", 0.3333, 0.6667, 0.1739], ["N", 0.3333, 0.1667, 0.1739], ["N", 0.5, 0.5, 0.1739], ["N", 0.6667, 0.8333, 0.1739], ["N", 0.5, 0.0, 0.1739], ["N", 0.6667, 0.3333, 0.1739], ["N", 0.8333, 0.6667, 0.1739], ["N", 0.8333, 0.1667, 0.1739], ["Ga", 0.0, 0.5, 0.2143], ["Ga", 0.1667, 0.8333, 0.2143], ["Ga", 0.0, 0.0, 0.2143], ["Ga", 0.1667, 0.3333, 0.2143], ["Ga", 0.3333, 0.6667, 0.2143], ["Ga", 0.3333, 0.1667, 0.2143], ["Ga", 0.5, 0.5, 0.2143], ["Ga", 0.6667, 0.8333, 0.2143], ["Ga", 0.5, 0.0, 0.2143], ["Ga", 0.6667, 0.3333, 0.2143], ["Ga", 0.8333, 0.6667, 0.2143], ["Ga", 0.8333, 0.1667, 0.2143], ["N", 0.1667, 0.6667, 0.2275], ["N", 0.3333, 1.0, 0.2275], ["N", 0.1667, 0.1667, 0.2275], ["N", 0.3333, 0.5, 0.2275], ["N", 0.5, 0.8333, 0.2275], ["N", 0.5, 0.3333, 0.2275], ["N", 0.6667, 0.6667, 0.2275], ["N", 0.8333, 1.0, 0.2275], ["N", 0.6667, 0.1667, 0.2275], ["N", 0.8333, 0.5, 0.2275], ["N", 0.0, 0.8333, 0.2275], ["N", 1.0, 0.3333, 0.2275], ["H", 0.3333, 1.0, 0.2485], ["H", 0.1667, 0.1667, 0.2485], ["H", 0.3333, 0.5, 0.2485], ["H", 0.5, 0.8333, 0.2485], ["H", 0.6667, 0.6667, 0.2485], ["H", 0.6667, 0.1667, 0.2485], ["H", 0.8333, 0.5, 0.2485], ["H", 0.0, 0.8333, 0.2485], ["H", 1.0, 0.3333, 0.2485], ["O", 0.536, 0.0303, 0.6181], ["O", 0.7225, 0.0718, 0.7429], ["O", 0.1486, 0.7497, 0.6771], ["Nb", 0.7418, 0.4239, 0.7153], ["O", 0.663, 0.8107, 0.8638], ["N", 0.5526, 0.2292, 0.872], ["O", 0.6212, 0.4467, 0.6902], ["Nb", 0.567, 0.3957, 0.8945], ["O", 0.6759, 0.3058, 0.6174], ["Si", 0.4592, 0.6942, 0.7433], ["O", 0.6224, 0.647, 0.661], ["N", 0.1804, 0.3144, 0.9547], ["Nb", 0.7518, 0.9569, 0.7643], ["Nb", 0.7333, 0.1328, 0.6982], ["N", 0.386, 0.7073, 0.9583], ["O", 0.2029, 0.8451, 0.6175], ["O", 0.5822, 0.7714, 0.7654], ["Nb", 0.9897, 0.2232, 0.9383], ["O", 0.1138, 0.5831, 0.7206], ["Si", 0.064, 0.0323, 0.7815], ["N", 0.0041, 0.36, 0.7662], ["O", 0.8088, 0.8803, 0.735], ["O", 0.4262, 0.3686, 0.8634], ["Nb", 0.5925, 0.2175, 0.7815], ["O", 0.2115, 0.1279, 0.7656], ["Si", 0.0895, 0.931, 0.8368], ["O", 0.3371, 0.1889, 0.9623], ["N", 0.6007, 0.9032, 0.9169], ["O", 0.1084, 0.9764, 0.6559], ["O", 0.5615, 0.9965, 0.9648], ["O", 0.757, 0.2434, 0.8052], ["Si", 0.9546, 0.4827, 0.8556], ["O", 0.1079, 0.5006, 0.6702], ["Nb", 0.5959, 0.8801, 0.8354], ["O", 0.8473, 0.3136, 0.7119], ["O", 0.9648, 0.9861, 0.96], ["O", 0.0078, 0.7608, 0.9168], ["O", 0.3964, 0.799, 0.7387], ["O", 0.5402, 0.9803, 0.6994], ["O", 0.906, 0.4954, 0.8246], ["O", 0.5231, 0.6593, 0.7157], ["O", 0.4931, 0.0228, 0.7735], ["O", 0.9494, 0.5538, 0.9543], ["O", 0.7223, 0.4178, 0.9177], ["O", 0.2538, 0.3975, 0.8207], ["Si", 0.0006, 0.7183, 0.9482], ["Si", 0.0604, 0.591, 0.6899], ["Nb", 0.4081, 0.2122, 0.8471], ["O", 0.3247, 0.5458, 0.7531], ["O", 0.4274, 0.7149, 0.828], ["O", 0.7139, 0.9382, 0.8058], ["Si", 0.5265, 0.8517, 0.9494], ["O", 0.412, 0.343, 0.9177], ["Nb", 0.6652, 0.6359, 0.698], ["O", 0.7275, 0.3191, 0.9657], ["O", 0.8062, 0.8243, 0.9156], ["O", 0.7506, 0.5849, 0.7298], ["O", 0.75, 0.3724, 0.7608], ["O", 0.0908, 0.8075, 0.818], ["O", 0.9953, 0.0353, 0.6142], ["O", 0.6761, 0.5777, 0.8828], ["Nb", 0.9215, 0.4445, 0.7876], ["Si", 0.8266, 0.8474, 0.949], ["O", 0.2983, 0.6303, 0.6176], ["O", 0.7156, 0.0585, 0.8626], ["Si", 0.3489, 0.33, 0.9496], ["O", 0.1376, 0.8209, 0.9641], ["O", 0.1585, 0.3259, 0.6169], ["O", 0.2999, 0.16, 0.6164], ["O", 0.7907, 0.66, 0.6175], ["Nb", 0.1486, 0.4826, 0.6331], ["O", 0.1333, 0.5572, 0.8002], ["Si", 0.0748, 0.7788, 0.7848], ["O", 0.1169, 0.2998, 0.7173], ["Si", 0.1657, 0.2011, 0.7023], ["O", 0.6497, 0.7966, 0.6163], ["N", 0.3415, 0.0145, 0.73], ["O", 0.5906, 0.2177, 0.7092], ["O", 0.5097, 0.5161, 0.6155], ["N", 0.5286, 0.2464, 0.8161], ["O", 0.8537, 0.7183, 0.9613], ["Nb", 0.6708, 0.1934, 0.8444], ["O", 0.3134, 0.2335, 0.7157], ["O", 0.7122, 0.1742, 0.6614], ["O", 0.477, 0.2586, 0.7582], ["O", 0.0581, 0.0381, 0.7093], ["O", 0.3787, 0.047, 0.6725], ["Si", 0.3298, 0.1561, 0.7429], ["O", 0.229, 0.829, 0.7729], ["Nb", 0.2218, 0.9034, 0.6534], ["Si", 0.4546, 0.0637, 0.7022], ["O", 0.5233, 0.0071, 0.8334], ["O", 0.684, 0.8318, 0.963], ["O", 0.1755, 0.2376, 0.6698], ["O", 0.9316, 0.5885, 0.8746], ["O", 0.866, 0.1587, 0.9657], ["O", 0.9476, 0.0716, 0.7732], ["O", 0.9238, 0.3481, 0.9271], ["Si", 0.8906, 0.9399, 0.7062], ["O", 0.2425, 0.0342, 0.8509], ["O", 0.837, 0.0399, 0.6923], ["O", 0.4741, 0.4694, 0.9634], ["O", 0.0111, 0.4879, 0.6149], ["N", 0.9608, 0.8558, 0.8608], ["Si", 0.8237, 0.4027, 0.9403], ["O", 0.9667, 0.623, 0.774], ["O", 0.819, 0.1692, 0.6152], ["O", 0.1125, 0.51, 0.8571], ["O", 0.8391, 0.3218, 0.8631], ["O", 0.8977, 0.5426, 0.6906], ["O", 0.0795, 0.0388, 0.8148], ["Nb", 0.1361, 0.4449, 0.7399], ["Si", 0.6465, 0.6559, 0.6273], ["Nb", 0.7401, 0.9496, 0.8936], ["O", 0.9228, 0.1028, 0.9079], ["Nb", 0.8805, 0.7203, 0.8864], ["O", 0.0139, 0.8733, 0.7721], ["Si", 0.6824, 0.1691, 0.6278], ["Nb", 0.2426, 0.5454, 0.827], ["O", 0.8453, 0.7972, 0.6897], ["Si", 0.3637, 0.9101, 0.7536], ["Nb", 0.149, 0.1474, 0.6341]]}, "definitions": "The barrier for holes is the channel's valence edge less the insulator's, and that for electrons is the insulator's conduction edge less the channel's. By our own rule, the glass's valence edge passes over one filled level for every 20 anions, which in oxides usually puts it 0.2 to 0.7 eV under the highest, and with nitrogen can put it further. Its conduction edge passes over up to as many empty levels that are spread over fewer than ten atoms.", "run_times": ["r²SCAN and HSE06 on the channel's crystal (4 atoms): 11 s on 16 vCPUs (Intel Xeon).", "melt, quench and vibrations of the glass with PET-MAD, 6 runs (107 atoms): 1,673 to 2,183 s each on 4 vCPUs (AMD EPYC).", "r²SCAN relaxation of the glass in the DFT code, 6 runs (107 atoms): 275 to 1,195 s each on 16 vCPUs (Intel Xeon).", "levels of the glass in the DFT code, once with HSE06 and twice with dielectric-dependent PBE0, 6 runs (107 atoms): 284 to 1,560 s each on 16 vCPUs (Intel Xeon).", "melt and quench of the insulator on the channel with PET-MAD, 10 runs (290 atoms): 813 to 2,011 s each on 16 vCPUs (AMD EPYC, Intel Xeon).", "r²SCAN relaxation of the stack in the DFT code, 10 runs (380 atoms): 601 to 1,205 s each on 16 vCPUs (Intel Xeon)."]}